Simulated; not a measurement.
{"material": "amorphous MgO on InP", "family": "amorphous insulators on silicon, germanium and other cubic channels", "design": {"channel": "InP", "host": "Mg", "guest": null, "share": 0.4, "nitrogen": 0}, "what": "one periodic stack of amorphous MgO and InP(001), with two interfaces", "formula": "In48Mg91O103P40", "method": "A stack is periodic, with two abrupt interfaces on InP(001), and has no native oxide, interlayer, hydrogen or fixed charge. Both of the channel's faces end in In. The insulator has just enough extra anions to take the electrons of the faces' cut bonds. The insulator was melted and quenched between the faces by the learned potential PET-MAD, with every mass set to 25 u, under restraints that keep the channel whole, its back bonds free of anions, the anions apart and the film unpolarised. Then r²SCAN relaxed it for up to about eight steps at one k-point, with the channel's inner planes held, and lined up the two sides by the potentials at their atoms. The insulator's edges are medians over 6 cells of the glass alone, which PET-MAD quenched and r²SCAN relaxed. They are from PBE0 with 1/ε∞ of exact exchange, in one snapshot of PET-MAD's zero-point and 300 K vibrations. The channel's edges are HSE06's at r²SCAN's lattice, with the valence edge raised as spin–orbit coupling raises r²SCAN's. The code is our DFT code, but for the channel's lattice and spin–orbit shift and the glass's ε∞, which are VASP's.", "check_against_measurements": {"summary": "This method failed its check, against internal photoemission from one group on 12 channels and photoemission from seven groups on silicon. Between channels, a change in the insulator's conduction edge over the channel's valence edge was 0.68 eV off (root mean square), where 0.5 was allowed and predicting no change gives 0.70. A change of insulator was 0.69 eV off for electrons, against 0.64, and 0.87 for holes, against 0.92. Without silica, both were about twice as far off as predicting no change. Against internal photoemission, the conduction edges of insulators other than silica lay 0.5 eV too low on silicon, on average, and 0.5 eV too high on germanium. Barriers for holes were 0.7 eV too high on average, and Al₂O₃'s and HfO₂'s on silicon 0.9 to 2.3 eV too high. Nine of the alloy channels weren't compared, SiGe among them. The channel's gap, which the barrier for electrons subtracts, is unchecked, as are the density, the permittivity and the bonds.", "properties": {}}, "caveats": ["The potential feels no long-range field, and it sets where the ions near the interface end up, and so the interface's dipole. Melting eight pairs again in r²SCAN moved their mean barriers by up to 0.7 eV, and the standard errors leave that out.", "A stack has a gap if r²SCAN gives it over 0.3 eV at its one k-point. The others are averaged in, and the mean is unsound if they are the majority.", "By our own rule, a cell is partly crystallised if its cations' strongest Bragg peak is over half a perfect crystal's. Glassy ones have 0.15 to 0.4 of it, and some lie between.", "The hybrid's gaps of these glasses can miss those of real films by about 2 eV either way. Silica's is 9.9 eV against a measured 8.9 (Afanas'ev and Stesmans, 2000)."], "this_stack": {"electron_barrier_ev": 2.285, "hole_barrier_ev": 2.046, "r2scan_gap_at_one_k_point_ev": 1.705}, "mean_of_all_stacks": {"electron_barrier_ev": 2.18, "hole_barrier_ev": 2.151, "percent_with_a_gap": 100.0}, "partly_crystallised": false, "strongest_bragg_peak_of_the_cations": 0.265, "mean_atom_of_the_channel_faces": {"bonds_to_insulator_anions": 2.188, "bonds_to_insulator_cations": 0.75, "bonds_along_the_face": 0.0, "share_with_under_four_bonds": 0.0}, "largest_force_left_ev_angstrom": 0.08, "quench_ps": 13.8, "structure_from_learned_potential": {"lattice_angstrom": [[11.81, 0.0, 0.0], [0.0, 11.81, 0.0], [0.0, 0.0, 33.513]], "sites_fractional": [["In", 0.0489, 0.0173, 0.4359], ["In", 0.2615, 0.2657, 0.4456], ["In", 0.9907, 0.4912, 0.4398], ["In", 0.2816, 0.7701, 0.4518], ["In", 0.4945, 0.0123, 0.4303], ["In", 0.7846, 0.2584, 0.4457], ["In", 0.4945, 0.4936, 0.4373], ["In", 0.7313, 0.7555, 0.4521], ["P", 0.1261, 0.3754, 0.3977], ["P", 0.3706, 0.144, 0.3932], ["P", 0.1418, 0.864, 0.3972], ["P", 0.3742, 0.6323, 0.3979], ["P", 0.6356, 0.3674, 0.4005], ["P", 0.8893, 0.126, 0.3979], ["P", 0.6288, 0.874, 0.3968], ["P", 0.8695, 0.636, 0.4015], ["In", 0.0035, 0.2538, 0.3515], ["In", 0.252, 0.0019, 0.3522], ["In", 0.0002, 0.7503, 0.3539], ["In", 0.2509, 0.5039, 0.3535], ["In", 0.5075, 0.2566, 0.3516], ["In", 0.7551, 0.0024, 0.3535], ["In", 0.5012, 0.751, 0.3525], ["In", 0.7528, 0.5039, 0.3547], ["P", 0.125, 0.125, 0.3083], ["P", 0.375, 0.375, 0.3083], ["P", 0.125, 0.625, 0.3083], ["P", 0.375, 0.875, 0.3083], ["P", 0.625, 0.125, 0.3083], ["P", 0.875, 0.375, 0.3083], ["P", 0.625, 0.625, 0.3083], ["P", 0.875, 0.875, 0.3083], ["In", 0.0, 0.0, 0.2643], ["In", 0.25, 0.25, 0.2643], ["In", 0.0, 0.5, 0.2643], ["In", 0.25, 0.75, 0.2643], ["In", 0.5, 0.0, 0.2643], ["In", 0.75, 0.25, 0.2643], ["In", 0.5, 0.5, 0.2643], ["In", 0.75, 0.75, 0.2643], ["P", 0.125, 0.375, 0.2202], ["P", 0.375, 0.125, 0.2202], ["P", 0.125, 0.875, 0.2202], ["P", 0.375, 0.625, 0.2202], ["P", 0.625, 0.375, 0.2202], ["P", 0.875, 0.125, 0.2202], ["P", 0.625, 0.875, 0.2202], ["P", 0.875, 0.625, 0.2202], ["In", 0.0, 0.25, 0.1762], ["In", 0.25, 0.0, 0.1762], ["In", 0.0, 0.75, 0.1762], ["In", 0.25, 0.5, 0.1762], ["In", 0.5, 0.25, 0.1762], ["In", 0.75, 0.0, 0.1762], ["In", 0.5, 0.75, 0.1762], ["In", 0.75, 0.5, 0.1762], ["P", 0.125, 0.125, 0.1321], ["P", 0.375, 0.375, 0.1321], ["P", 0.125, 0.625, 0.1321], ["P", 0.375, 0.875, 0.1321], ["P", 0.625, 0.125, 0.1321], ["P", 0.875, 0.375, 0.1321], ["P", 0.625, 0.625, 0.1321], ["P", 0.875, 0.875, 0.1321], ["In", 0.0114, 0.9896, 0.0895], ["In", 0.2573, 0.2431, 0.0882], ["In", 0.0034, 0.4979, 0.0877], ["In", 0.2536, 0.7454, 0.0882], ["In", 0.5069, 0.995, 0.0899], ["In", 0.7547, 0.2477, 0.0891], ["In", 0.5047, 0.4951, 0.0881], ["In", 0.7623, 0.7367, 0.0876], ["P", 0.1259, 0.3608, 0.0442], ["P", 0.3989, 0.1308, 0.0439], ["P", 0.1485, 0.8825, 0.0419], ["P", 0.3705, 0.6102, 0.044], ["P", 0.64, 0.3815, 0.0433], ["P", 0.8834, 0.1153, 0.0503], ["P", 0.6245, 0.8577, 0.0478], ["P", 0.8995, 0.6319, 0.0382], ["In", 0.0026, 0.2313, 0.0023], ["In", 0.3103, 0.9827, 0.0004], ["In", 0.0552, 0.7517, 0.9919], ["In", 0.2368, 0.4949, 0.0006], ["In", 0.5464, 0.2307, 1.0], ["In", 0.7476, 0.9886, 0.0113], ["In", 0.4996, 0.7355, 0.0032], ["In", 0.8, 0.4718, 0.0017], ["Mg", 0.3265, 0.7378, 0.6458], ["O", 0.1783, 0.8484, 0.4994], ["Mg", 0.1129, 0.5194, 0.9217], ["O", 0.1888, 0.2453, 0.6647], ["O", 0.6018, 0.6034, 0.4737], ["Mg", 0.5596, 0.1623, 0.8189], ["Mg", 0.6155, 0.2309, 0.8973], ["Mg", 0.0566, 0.786, 0.6812], ["O", 0.8136, 0.8821, 0.7532], ["Mg", 0.0985, 0.1632, 0.5095], ["Mg", 0.2051, 0.5174, 0.6726], ["Mg", 0.7522, 0.3049, 0.8109], ["O", 0.8248, 0.3122, 0.6024], ["Mg", 0.7444, 0.5212, 0.4935], ["Mg", 0.6312, 0.6207, 0.7234], ["Mg", 0.562, 0.9149, 0.8631], ["O", 0.0536, 0.1782, 0.9442], ["Mg", 0.7223, 0.1973, 0.6212], ["O", 0.1656, 0.4588, 0.7244], ["O", 0.3303, 0.4757, 0.638], ["O", 0.1936, 0.3033, 0.5034], ["O", 0.8962, 0.8673, 0.6606], ["Mg", 0.9926, 0.1003, 0.575], ["Mg", 0.7628, 0.0585, 0.8605], ["Mg", 0.3352, 0.322, 0.5372], ["Mg", 0.4237, 0.9793, 0.66], ["O", 0.5478, 0.0783, 0.4829], ["O", 0.3032, 0.3945, 0.8148], ["Mg", 0.0137, 0.1598, 0.883], ["O", 0.7162, 0.8913, 0.4961], ["O", 0.6789, 0.6652, 0.7796], ["O", 0.4005, 0.8965, 0.4674], ["O", 0.9354, 0.3475, 0.6838], ["Mg", 0.2833, 0.0754, 0.5808], ["O", 0.2418, 0.4626, 0.5567], ["Mg", 0.2052, 0.7324, 0.5399], ["O", 0.5089, 0.271, 0.7681], ["Mg", 0.1155, 0.0169, 0.9336], ["Mg", 0.5797, 0.704, 0.5987], ["O", 0.1928, 0.0985, 0.4647], ["Mg", 0.4136, 0.8497, 0.5758], ["Mg", 0.3685, 0.1742, 0.7607], ["O", 0.8573, 0.4337, 0.8193], ["O", 0.7297, 0.4395, 0.5424], ["Mg", 0.0486, 0.5926, 0.6023], ["Mg", 0.1026, 0.6007, 0.7478], ["Mg", 0.7981, 0.7652, 0.8587], ["O", 0.0754, 0.2579, 0.8418], ["Mg", 0.8905, 0.7279, 0.7574], ["Mg", 0.5908, 0.4775, 0.9506], ["Mg", 0.3236, 0.7148, 0.7253], ["Mg", 0.0066, 0.4088, 0.8436], ["Mg", 0.2783, 0.9839, 0.5001], ["O", 0.9799, 0.6672, 0.6475], ["Mg", 0.8322, 0.0454, 0.7743], ["O", 0.2079, 0.6809, 0.6828], ["Mg", 0.2117, 0.2381, 0.9363], ["O", 0.1202, 0.6004, 0.9734], ["O", 0.487, 0.7123, 0.7349], ["O", 0.0418, 0.7411, 0.5611], ["O", 0.9326, 0.5738, 0.7344], ["Mg", 0.6876, 0.841, 0.7886], ["O", 0.89, 0.7024, 0.816], ["Mg", 0.5381, 0.7862, 0.6781], ["O", 0.245, 0.407, 0.9458], ["Mg", 0.0447, 0.962, 0.8423], ["O", 0.9771, 0.028, 0.4912], ["O", 0.2162, 0.2154, 0.7742], ["O", 0.0822, 0.5396, 0.4914], ["O", 0.9977, 0.0251, 0.7902], ["O", 0.905, 0.9587, 0.5624], ["O", 0.3171, 0.2424, 0.8913], ["O", 0.8572, 0.9948, 0.9647], ["Mg", 0.9411, 0.5152, 0.6758], ["O", 0.5737, 0.3755, 0.6197], ["Mg", 0.3946, 0.8269, 0.9159], ["O", 0.0471, 0.7821, 0.7443], ["Mg", 0.2572, 0.9677, 0.714], ["Mg", 0.2282, 0.3579, 0.6163], ["O", 0.5846, 0.9452, 0.7071], ["O", 0.4991, 0.122, 0.6422], ["O", 0.7225, 0.8983, 0.8424], ["O", 0.498, 0.3034, 0.5401], ["Mg", 0.5269, 0.9334, 0.5099], ["Mg", 0.9039, 0.4265, 0.7604], ["O", 0.3665, 0.8488, 0.69], ["O", 0.5404, 0.7658, 0.8952], ["Mg", 0.09, 0.3179, 0.7053], ["Mg", 0.8077, 0.6922, 0.649], ["O", 0.3657, 0.4088, 0.4686], ["O", 0.3006, 0.7291, 0.5881], ["O", 0.7659, 0.1873, 0.503], ["O", 0.3735, 0.0875, 0.7107], ["O", 0.591, 0.4732, 0.7002], ["Mg", 0.8514, 0.3577, 0.9221], ["Mg", 0.1686, 0.3777, 0.7766], ["Mg", 0.038, 0.6626, 0.834], ["Mg", 0.9734, 0.3043, 0.6288], ["O", 0.9976, 0.2519, 0.547], ["O", 0.3989, 0.8533, 0.9737], ["Mg", 0.8198, 0.4789, 0.5892], ["O", 0.534, 0.3133, 0.9448], ["O", 0.596, 0.0848, 0.8721], ["Mg", 0.6012, 0.4941, 0.8616], ["O", 0.0393, 0.6419, 0.8912], ["O", 0.0883, 0.4506, 0.6337], ["O", 0.0686, 0.8568, 0.9397], ["O", 0.2485, 0.6659, 0.7733], ["O", 0.9639, 0.5067, 0.5625], ["O", 0.5054, 0.5742, 0.5654], ["Mg", 0.6164, 0.3335, 0.7299], ["O", 0.8581, 0.4064, 0.4708], ["O", 0.7384, 0.1392, 0.8082], ["Mg", 0.3728, 0.9555, 0.817], ["O", 0.9222, 0.0126, 0.8804], ["Mg", 0.8034, 0.1469, 0.9516], ["O", 0.3238, 0.2374, 0.5915], ["O", 0.6328, 0.1349, 0.5753], ["O", 0.3853, 0.9851, 0.5463], ["O", 0.3213, 0.6565, 0.5017], ["Mg", 0.8904, 0.034, 0.6608], ["Mg", 0.4631, 0.8923, 0.7434], ["Mg", 0.278, 0.5551, 0.8139], ["Mg", 0.174, 0.8113, 0.7837], ["O", 0.3929, 0.1202, 0.8176], ["Mg", 0.5144, 0.6923, 0.7919], ["Mg", 0.699, 0.4029, 0.6586], ["Mg", 0.9676, 0.6301, 0.5236], ["O", 0.7863, 0.2201, 0.9003], ["O", 0.876, 0.08, 0.7181], ["Mg", 0.3216, 0.0754, 0.8894], ["Mg", 0.8413, 0.2437, 0.7146], ["Mg", 0.3508, 0.5631, 0.5866], ["O", 0.2768, 0.028, 0.6363], ["Mg", 0.1479, 0.7658, 0.8945], ["Mg", 0.2588, 0.2394, 0.8341], ["O", 0.1031, 0.9627, 0.694], ["O", 0.6019, 0.6321, 0.9715], ["Mg", 0.7264, 0.7783, 0.5386], ["O", 0.4808, 0.6587, 0.645], ["O", 0.4933, 0.5014, 0.9051], ["O", 0.691, 0.2478, 0.6836], ["O", 0.1517, 0.0513, 0.8773], ["Mg", 0.6014, 0.1858, 0.5206], ["Mg", 0.8198, 0.0198, 0.5107], ["Mg", 0.4973, 0.2336, 0.5957], ["O", 0.8163, 0.672, 0.5027], ["Mg", 0.6128, 0.1003, 0.6857], ["O", 0.5194, 0.8657, 0.8005], ["Mg", 0.4887, 0.4931, 0.6532], ["O", 0.3916, 0.9367, 0.8742], ["O", 0.5985, 0.3345, 0.8441], ["O", 0.5491, 0.7931, 0.544], ["O", 0.8243, 0.7523, 0.9163], ["O", 0.7255, 0.603, 0.8685], ["Mg", 0.1309, 0.0861, 0.655], ["Mg", 0.9046, 0.8943, 0.9237], ["Mg", 0.5794, 0.429, 0.5636], ["O", 0.4652, 0.5657, 0.826], ["Mg", 0.4365, 0.6378, 0.8809], ["O", 0.1011, 0.5213, 0.81], ["Mg", 0.34, 0.175, 0.6596], ["O", 0.7968, 0.5267, 0.6441], ["Mg", 0.7487, 0.8924, 0.6968], ["Mg", 0.2494, 0.5053, 0.4957], ["O", 0.6964, 0.7355, 0.6882], ["Mg", 0.4639, 0.3875, 0.8071], ["O", 0.1417, 0.0483, 0.5515], ["Mg", 0.0633, 0.1765, 0.7885], ["O", 0.9787, 0.4349, 0.9017], ["O", 0.5122, 0.8752, 0.6226], ["Mg", 0.3925, 0.3729, 0.9149], ["O", 0.6614, 0.1169, 0.9802], ["Mg", 0.6678, 0.6915, 0.9213], ["Mg", 0.7831, 0.5786, 0.8138], ["O", 0.2651, 0.0737, 0.9503], ["Mg", 0.0782, 0.4028, 0.536], ["O", 0.7556, 0.7423, 0.5943], ["O", 0.0117, 0.3045, 0.7585], ["Mg", 0.6078, 0.0054, 0.6092], ["O", 0.9893, 0.1328, 0.6308], ["O", 0.2996, 0.9067, 0.767], ["O", 0.2962, 0.6994, 0.898], ["O", 0.8599, 0.3089, 0.9787], ["Mg", 0.9102, 0.8279, 0.5995], ["Mg", 0.4885, 0.6568, 0.5153], ["O", 0.7608, 0.4914, 0.9405], ["Mg", 0.0472, 0.9144, 0.5298], ["Mg", 0.881, 0.5885, 0.9048], ["Mg", 0.8369, 0.3036, 0.5398], ["Mg", 0.9891, 0.9495, 0.7364], ["O", 0.1155, 0.8127, 0.8379], ["O", 0.7628, 0.3423, 0.7543], ["O", 0.7295, 0.0405, 0.647]]}, "structure_after_r2scan": {"lattice_angstrom": [[11.81, 0.0, 0.0], [0.0, 11.81, 0.0], [0.0, 0.0, 33.513]], "sites_fractional": [["In", 0.0382, 0.0156, 0.4347], ["In", 0.2495, 0.267, 0.4452], ["In", 0.9783, 0.4925, 0.4386], ["In", 0.2685, 0.7711, 0.4511], ["In", 0.4842, 0.0116, 0.4294], ["In", 0.7727, 0.2589, 0.4451], ["In", 0.4827, 0.4944, 0.4365], ["In", 0.7155, 0.7544, 0.4517], ["P", 0.1175, 0.3775, 0.3971], ["P", 0.3618, 0.1456, 0.3928], ["P", 0.1347, 0.864, 0.3961], ["P", 0.3667, 0.6345, 0.3969], ["P", 0.6268, 0.3686, 0.4002], ["P", 0.8816, 0.128, 0.3973], ["P", 0.6217, 0.8761, 0.3962], ["P", 0.862, 0.6394, 0.4006], ["In", 0.0006, 0.2517, 0.3516], ["In", 0.2491, 0.9997, 0.3522], ["In", 0.9969, 0.7479, 0.3535], ["In", 0.2481, 0.5016, 0.3535], ["In", 0.5038, 0.2533, 0.3519], ["In", 0.7526, 0.0009, 0.3535], ["In", 0.4987, 0.749, 0.3525], ["In", 0.75, 0.5019, 0.355], ["P", 0.125, 0.125, 0.3083], ["P", 0.375, 0.375, 0.3083], ["P", 0.125, 0.625, 0.3083], ["P", 0.375, 0.875, 0.3083], ["P", 0.625, 0.125, 0.3083], ["P", 0.875, 0.375, 0.3083], ["P", 0.625, 0.625, 0.3083], ["P", 0.875, 0.875, 0.3083], ["In", 0.0, 0.0, 0.2643], ["In", 0.25, 0.25, 0.2643], ["In", 0.0, 0.5, 0.2643], ["In", 0.25, 0.75, 0.2643], ["In", 0.5, 0.0, 0.2643], ["In", 0.75, 0.25, 0.2643], ["In", 0.5, 0.5, 0.2643], ["In", 0.75, 0.75, 0.2643], ["P", 0.125, 0.375, 0.2202], ["P", 0.375, 0.125, 0.2202], ["P", 0.125, 0.875, 0.2202], ["P", 0.375, 0.625, 0.2202], ["P", 0.625, 0.375, 0.2202], ["P", 0.875, 0.125, 0.2202], ["P", 0.625, 0.875, 0.2202], ["P", 0.875, 0.625, 0.2202], ["In", 0.0, 0.25, 0.1762], ["In", 0.25, 0.0, 0.1762], ["In", 0.0, 0.75, 0.1762], ["In", 0.25, 0.5, 0.1762], ["In", 0.5, 0.25, 0.1762], ["In", 0.75, 0.0, 0.1762], ["In", 0.5, 0.75, 0.1762], ["In", 0.75, 0.5, 0.1762], ["P", 0.125, 0.125, 0.1321], ["P", 0.375, 0.375, 0.1321], ["P", 0.125, 0.625, 0.1321], ["P", 0.375, 0.875, 0.1321], ["P", 0.625, 0.125, 0.1321], ["P", 0.875, 0.375, 0.1321], ["P", 0.625, 0.625, 0.1321], ["P", 0.875, 0.875, 0.1321], ["In", 0.0074, 0.9933, 0.0889], ["In", 0.2526, 0.2469, 0.0879], ["In", 1.0, 0.5009, 0.0864], ["In", 0.2491, 0.7487, 0.0873], ["In", 0.5027, 0.9984, 0.0893], ["In", 0.7506, 0.2511, 0.0887], ["In", 0.4999, 0.4991, 0.0876], ["In", 0.7583, 0.74, 0.0869], ["P", 0.1175, 0.3598, 0.0429], ["P", 0.3896, 0.1307, 0.0434], ["P", 0.1386, 0.8823, 0.0406], ["P", 0.3613, 0.6096, 0.043], ["P", 0.6302, 0.3805, 0.0428], ["P", 0.874, 0.1148, 0.0497], ["P", 0.6148, 0.857, 0.0471], ["P", 0.891, 0.6328, 0.0367], ["In", 0.9868, 0.2345, 0.0011], ["In", 0.2956, 0.9861, 0.9993], ["In", 0.0411, 0.7527, 0.9902], ["In", 0.2242, 0.497, 0.9987], ["In", 0.5336, 0.231, 0.9987], ["In", 0.7355, 0.9903, 0.0103], ["In", 0.4855, 0.7391, 0.0019], ["In", 0.7834, 0.4754, 0.0002], ["Mg", 0.3041, 0.74, 0.6447], ["O", 0.1626, 0.8494, 0.4977], ["Mg", 0.0947, 0.5217, 0.9205], ["O", 0.1666, 0.2462, 0.664], ["O", 0.5875, 0.605, 0.4726], ["Mg", 0.5366, 0.1618, 0.8182], ["Mg", 0.5978, 0.2307, 0.8964], ["Mg", 0.0337, 0.7854, 0.6803], ["O", 0.7906, 0.8825, 0.7518], ["Mg", 0.0821, 0.1629, 0.5078], ["Mg", 0.1824, 0.5192, 0.6718], ["Mg", 0.7284, 0.3054, 0.81], ["O", 0.8079, 0.31, 0.6008], ["Mg", 0.7298, 0.5206, 0.4928], ["Mg", 0.6093, 0.622, 0.7225], ["Mg", 0.5398, 0.9149, 0.8625], ["O", 0.0339, 0.1799, 0.943], ["Mg", 0.7042, 0.198, 0.621], ["O", 0.1423, 0.4599, 0.7235], ["O", 0.3085, 0.4762, 0.6377], ["O", 0.1788, 0.3034, 0.5022], ["O", 0.8745, 0.868, 0.6596], ["Mg", 0.9738, 0.1012, 0.5736], ["Mg", 0.741, 0.0576, 0.8591], ["Mg", 0.3159, 0.3226, 0.538], ["Mg", 0.403, 0.9807, 0.6596], ["O", 0.5331, 0.0789, 0.4821], ["O", 0.2793, 0.3954, 0.8146], ["Mg", 0.9912, 0.1593, 0.8824], ["O", 0.6991, 0.8915, 0.4946], ["O", 0.657, 0.6662, 0.7785], ["O", 0.3868, 0.8982, 0.4658], ["O", 0.9135, 0.3478, 0.683], ["Mg", 0.2634, 0.0759, 0.58], ["O", 0.225, 0.465, 0.5554], ["Mg", 0.1879, 0.7322, 0.5384], ["O", 0.4848, 0.2725, 0.7672], ["Mg", 0.0962, 0.0184, 0.9335], ["Mg", 0.5602, 0.7051, 0.5979], ["O", 0.1787, 0.0996, 0.463], ["Mg", 0.3952, 0.8518, 0.5749], ["Mg", 0.3451, 0.174, 0.7597], ["O", 0.8333, 0.4342, 0.8193], ["O", 0.7106, 0.4363, 0.5407], ["Mg", 0.0274, 0.5923, 0.6013], ["Mg", 0.0783, 0.6004, 0.7477], ["Mg", 0.777, 0.7675, 0.858], ["O", 0.0517, 0.258, 0.8411], ["Mg", 0.8677, 0.7286, 0.7567], ["Mg", 0.5722, 0.4779, 0.9498], ["Mg", 0.3004, 0.715, 0.7245], ["Mg", 0.9833, 0.4091, 0.8432], ["Mg", 0.2625, 0.9849, 0.4987], ["O", 0.9581, 0.667, 0.6459], ["Mg", 0.8098, 0.0447, 0.7733], ["O", 0.1857, 0.6823, 0.6813], ["Mg", 0.1916, 0.24, 0.9348], ["O", 0.1079, 0.6023, 0.972], ["O", 0.4643, 0.7121, 0.7337], ["O", 0.0241, 0.7423, 0.5591], ["O", 0.9086, 0.5741, 0.7335], ["Mg", 0.6646, 0.8416, 0.7875], ["O", 0.8683, 0.7035, 0.8152], ["Mg", 0.515, 0.7863, 0.6769], ["O", 0.228, 0.4078, 0.944], ["Mg", 0.0238, 0.963, 0.8414], ["O", 0.9607, 0.025, 0.4888], ["O", 0.1927, 0.2167, 0.7732], ["O", 0.0672, 0.5402, 0.4902], ["O", 0.9757, 0.0253, 0.7894], ["O", 0.8869, 0.959, 0.5606], ["O", 0.2977, 0.2425, 0.8898], ["O", 0.8447, 0.9974, 0.9636], ["Mg", 0.9181, 0.5155, 0.6751], ["O", 0.5523, 0.3784, 0.6187], ["Mg", 0.3725, 0.8269, 0.9151], ["O", 0.0237, 0.782, 0.743], ["Mg", 0.2354, 0.9669, 0.713], ["Mg", 0.2078, 0.3579, 0.6166], ["O", 0.5615, 0.9461, 0.7057], ["O", 0.4791, 0.1229, 0.6412], ["O", 0.6995, 0.8985, 0.841], ["O", 0.4785, 0.3036, 0.5389], ["Mg", 0.5103, 0.9352, 0.5094], ["Mg", 0.8801, 0.4283, 0.7604], ["O", 0.3449, 0.8493, 0.6888], ["O", 0.5189, 0.7668, 0.895], ["Mg", 0.0675, 0.3181, 0.7051], ["Mg", 0.7864, 0.6923, 0.648], ["O", 0.3504, 0.4122, 0.4661], ["O", 0.2821, 0.7309, 0.5865], ["O", 0.7499, 0.1878, 0.5015], ["O", 0.3504, 0.0879, 0.7096], ["O", 0.5689, 0.4745, 0.6995], ["Mg", 0.8324, 0.3594, 0.9212], ["Mg", 0.1453, 0.3791, 0.7762], ["Mg", 0.0158, 0.6636, 0.8335], ["Mg", 0.9537, 0.3036, 0.6289], ["O", 0.9798, 0.2512, 0.544], ["O", 0.3828, 0.8556, 0.9725], ["Mg", 0.8003, 0.477, 0.5881], ["O", 0.5169, 0.313, 0.9436], ["O", 0.575, 0.0851, 0.8714], ["Mg", 0.5797, 0.4949, 0.8605], ["O", 0.0183, 0.6441, 0.8907], ["O", 0.0677, 0.4504, 0.632], ["O", 0.0508, 0.8578, 0.9386], ["O", 0.2248, 0.6658, 0.7725], ["O", 0.9441, 0.507, 0.5607], ["O", 0.4865, 0.575, 0.5638], ["Mg", 0.593, 0.3348, 0.7293], ["O", 0.844, 0.409, 0.4684], ["O", 0.7152, 0.1392, 0.8069], ["Mg", 0.3504, 0.9541, 0.816], ["O", 0.8998, 0.0114, 0.879], ["Mg", 0.7898, 0.1496, 0.951], ["O", 0.3039, 0.2381, 0.5912], ["O", 0.6152, 0.1359, 0.5745], ["O", 0.3674, 0.9872, 0.5451], ["O", 0.3056, 0.6578, 0.4999], ["Mg", 0.8701, 0.0346, 0.6604], ["Mg", 0.4412, 0.8925, 0.7424], ["Mg", 0.2541, 0.5563, 0.8138], ["Mg", 0.1501, 0.8115, 0.7825], ["O", 0.3707, 0.1189, 0.8163], ["Mg", 0.4918, 0.6923, 0.7908], ["Mg", 0.6761, 0.4052, 0.6583], ["Mg", 0.951, 0.6307, 0.5222], ["O", 0.7686, 0.221, 0.8992], ["O", 0.8553, 0.0817, 0.7174], ["Mg", 0.3005, 0.0754, 0.8887], ["Mg", 0.8196, 0.2453, 0.7145], ["Mg", 0.3335, 0.5647, 0.5867], ["O", 0.2559, 0.0293, 0.6352], ["Mg", 0.1274, 0.7674, 0.8932], ["Mg", 0.2354, 0.2387, 0.8332], ["O", 0.0811, 0.9631, 0.6931], ["O", 0.5843, 0.632, 0.9705], ["Mg", 0.7087, 0.7796, 0.5377], ["O", 0.4575, 0.6593, 0.643], ["O", 0.4739, 0.502, 0.9044], ["O", 0.6697, 0.2497, 0.6827], ["O", 0.1303, 0.0524, 0.8769], ["Mg", 0.5845, 0.1876, 0.5199], ["Mg", 0.803, 0.0196, 0.509], ["Mg", 0.4786, 0.2347, 0.5953], ["O", 0.7998, 0.6724, 0.5017], ["Mg", 0.5924, 0.1016, 0.6852], ["O", 0.4966, 0.866, 0.7994], ["Mg", 0.4661, 0.4944, 0.6533], ["O", 0.3696, 0.9366, 0.8733], ["O", 0.576, 0.3346, 0.8433], ["O", 0.5308, 0.7942, 0.5428], ["O", 0.8039, 0.7538, 0.9155], ["O", 0.7027, 0.6049, 0.8677], ["Mg", 0.1103, 0.0865, 0.6547], ["Mg", 0.886, 0.8944, 0.9228], ["Mg", 0.5599, 0.4298, 0.5625], ["O", 0.443, 0.5661, 0.8251], ["Mg", 0.4163, 0.6383, 0.8803], ["O", 0.0772, 0.5215, 0.8092], ["Mg", 0.3193, 0.1764, 0.6587], ["O", 0.7751, 0.5266, 0.6425], ["Mg", 0.7253, 0.8924, 0.6953], ["Mg", 0.2348, 0.506, 0.4949], ["O", 0.6729, 0.7356, 0.6863], ["Mg", 0.4398, 0.3877, 0.8067], ["O", 0.1231, 0.0492, 0.5498], ["Mg", 0.0391, 0.178, 0.7877], ["O", 0.96, 0.4366, 0.9012], ["O", 0.4922, 0.8769, 0.6216], ["Mg", 0.3746, 0.372, 0.9136], ["O", 0.648, 0.117, 0.979], ["Mg", 0.6477, 0.6924, 0.9204], ["Mg", 0.7611, 0.5805, 0.8133], ["O", 0.2462, 0.0759, 0.9496], ["Mg", 0.0608, 0.4034, 0.5351], ["O", 0.7364, 0.7431, 0.593], ["O", 0.9876, 0.3062, 0.7578], ["Mg", 0.5876, 0.0075, 0.6091], ["O", 0.9696, 0.1318, 0.6295], ["O", 0.2766, 0.9056, 0.7659], ["O", 0.2749, 0.6992, 0.8967], ["O", 0.8438, 0.3114, 0.9777], ["Mg", 0.8902, 0.8297, 0.5989], ["Mg", 0.4719, 0.6579, 0.5142], ["O", 0.7423, 0.4924, 0.9394], ["Mg", 0.0304, 0.914, 0.5288], ["Mg", 0.8607, 0.5901, 0.9043], ["Mg", 0.8189, 0.3012, 0.5396], ["Mg", 0.967, 0.9496, 0.7356], ["O", 0.0937, 0.8137, 0.8368], ["O", 0.7393, 0.3441, 0.7536], ["O", 0.7094, 0.0413, 0.6465]]}, "definitions": "The barrier for holes is the channel's valence edge less the insulator's, and that for electrons is the insulator's conduction edge less the channel's. By our own rule, the glass's valence edge passes over one filled level for every 20 anions, which in oxides usually puts it 0.2 to 0.7 eV under the highest, and with nitrogen can put it further. Its conduction edge passes over up to as many empty levels that are spread over fewer than ten atoms.", "run_times": ["r²SCAN and HSE06 on the channel's crystal in our DFT code (8 atoms): 28 s on 16 vCPUs (AMD EPYC).", "melt, quench and vibrations of the glass with PET-MAD, 6 runs (132 atoms): 2,167 to 2,276 s each on 4 vCPUs (AMD EPYC).", "r²SCAN relaxation of the glass in our DFT code, 6 runs (132 atoms): 111 to 925 s each on 16 vCPUs (AMD EPYC, Intel Xeon).", "levels of the glass in our DFT code, once with HSE06 and twice with dielectric-dependent PBE0, 6 runs (132 atoms): 323 to 548 s each on 16 vCPUs (AMD EPYC).", "melt and quench of the insulator on the channel with PET-MAD, 10 runs (282 atoms): 941 to 1,641 s each on 16 vCPUs (AMD EPYC, Intel Xeon).", "r²SCAN relaxation of the stack in our DFT code, 10 runs (282 atoms): 175 to 472 s each on 16 vCPUs (AMD EPYC, Intel Xeon)."]}